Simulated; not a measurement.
{"formula": "Sr3MgRh3", "space_group": "Cmcm", "property": "surface energy and work function", "of": {"face": "(0 1 0)", "termination": "2 Sr, with Rh at 1.04 Å beneath it as cut"}, "method": {"name": "r²SCAN on a slab", "program": "dft", "known_error": "In our r²SCAN tests, work functions were 0.2 eV too low on average and up to 0.7 (37 faces of 16 crystals), and five elements' mean surface energies within 21% of measurement; compounds' are untested."}, "notes": ["The surface stress is rough: in our test on one face of a metal, it went from 0.8 to 1.9 N/m with the mesh and the thickness.", "The cut isn't flat, but goes round some atoms.", "The slab is bare and stoichiometric. A learned potential (PET-OMat) chose its cut and starting positions, from which r²SCAN relaxed it. A reconstruction may have been missed, and no other thickness was tried."], "values": {"surface_energy_J_per_m2": 0.7, "work_function_eV": 2.19, "tensile_surface_stress_averaged_over_directions_N_per_m": 1.1, "outer_atoms_move_out_from_slab_middle_A": {"Sr": -0.23}}, "structure": {"cell": {"a": 4.423, "b": 11.119, "c": 14.041}, "sites": [["Sr", "4c", 0, 0.0021, 0.25], ["Sr", "8f", 0, 0.2831, 0.1085], ["Mg", "4a", 0, 0, 0], ["Rh", "4c", 0, 0.6892, 0.25], ["Rh", "8f", 0, 0.4293, 0.5895]], "relaxed_in": "r²SCAN", "starting_structure": "a calculated one from the Alexandria database", "slab": {"atoms": 28, "thickness_A": 11.1, "surface_cell": {"a": 4.42, "b": 14.04, "gamma": 90.0}}}, "ground_state": {"method": "r²SCAN", "program": "dft", "energy_above_hull_meV_per_atom": 0, "magnetic_order": "none"}, "notes_on_the_results": {"notes": ["The cut breaks 19.3 Sr–Sr (3.84 Å), 16.1 Sr–Rh (3.21 to 3.48 Å) and 12.9 Sr–Mg (3.61 Å) bonds per nm², for the two new faces together."]}, "run_times": {"this_property": ["The learned potential PET-OMat, first guess at the structure, which DFT may not use (14 atoms): 12 s on 4 vCPUs (AMD EPYC).", "The learned potential PET-OMat, screening and relaxations of candidate slabs, 3 runs (at most 112 atoms): from 37 s (1 face) to 9.1 min (14 faces) on 16 vCPUs, summing to 10 min.", "r²SCAN relaxation in a fixed cell, 4 runs (cell with vacuum): from 43 s (28 atoms, 27 k-points, 5 steps) to 2.7 min (70 atoms, 12 k-points, 8 steps) on 16 vCPUs (Intel Xeon), summing to 5.3 min.", "r²SCAN single point, 8 runs: from 34 s (14 atoms, 845 k-points) to 2.8 min (70 atoms, 20 k-points, cell with vacuum) on 16 vCPUs (Intel Xeon), summing to 9.3 min.", "Together these used 6.7 vCPU-hours.", "These runs were for 4 cuts of its faces together."]}}